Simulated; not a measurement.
{"formula": "C19H17NO2", "space_group": "P-1", "property": "spin–orbit splittings at the band edges", "method": {"name": "r²SCAN with spin–orbit coupling", "program": "dft", "known_error": "In our tests on 11 semiconductors with no atom heavier than tellurium, r²SCAN's split-off energies were typically 5% under the measured ones (in Carrier and Wei, arXiv:cond-mat/0403409), while its gaps are usually too narrow, and its spin splittings have had only one test against measurement (Sakano et al., arXiv:1205.3005)."}, "notes": ["The bands, and so the gap, were made self-consistent with spin–orbit coupling, with no atom moved.", "The crystal has an inversion, which with time reversal keeps every level twofold, so no band's spins are split.", "Coordinates of k are in the reciprocal axes of the conventional cell.", "The remaining notes are on the crystal's structure and ground state.", "In a crystal of molecules, the gap in r²SCAN+rVV10 was typically 35 to 45% narrower than by G₀W₀ in our tests."], "structure": {"cell": {"a": 8.077, "b": 8.491, "c": 10.333, "alpha": 90.22, "beta": 99.93, "gamma": 104.36}, "sites": [["C", "2i", -0.0007, 0.4267, 0.2355], ["C", "2i", 0.0168, 0.5428, 0.3355], ["C", "2i", 0.062, 0.1573, 0.2795], ["C", "2i", 0.0942, 0.3545, 0.6773], ["C", "2i", 0.1257, 0.5867, 0.8775], ["C", "2i", 0.1841, 0.9584, 0.167], ["C", "2i", 0.2165, 0.084, 0.2871], ["C", "2i", 0.2198, 0.3667, 0.7899], ["C", "2i", 0.2129, 0.0754, 0.0549], ["C", "2i", 0.2349, 0.4821, 0.8899], ["C", "2i", 0.2516, 0.0162, 0.4237], ["C", "2i", 0.2853, 0.3684, 0.2347], ["C", "2i", 0.3493, 0.1485, 0.5254], ["C", "2i", 0.346, 0.8958, 0.1795], ["C", "2i", 0.3657, 0.225, 0.2554], ["C", "2i", 0.3993, 0.1629, 0.1206], ["C", "2i", 0.4762, 0.2701, 0.4977], ["C", "2i", 0.4739, 0.0177, 0.1525], ["C", "2i", 0.4732, 0.7247, 0.6358], ["H", "2i", 0.0606, 0.8676, 0.1579], ["H", "2i", 0.0835, 0.2653, 0.5991], ["H", "2i", 0.1157, 0.5511, 0.4226], ["H", "2i", 0.1373, 0.6774, 0.955], ["H", "2i", 0.1292, 0.9514, 0.4513], ["H", "2i", 0.1243, 0.1549, 0.0393], ["H", "2i", 0.2081, 0.0122, 0.9618], ["H", "2i", 0.3073, 0.2874, 0.7997], ["H", "2i", 0.3165, 0.1388, 0.6229], ["H", "2i", 0.3318, 0.4918, 0.9783], ["H", "2i", 0.3282, 0.9272, 0.4184], ["H", "2i", 0.3551, 0.7775, 0.2139], ["H", "2i", 0.3906, 0.8085, 0.6419], ["H", "2i", 0.3895, 0.9785, 0.8363], ["H", "2i", 0.3974, 0.6039, 0.654], ["H", "2i", 0.4731, 0.2584, 0.0681], ["H", "2i", 0.4521, 0.6368, 0.4271], ["O", "2i", 0.0831, 0.911, 0.7042], ["O", "2i", 0.3563, 0.5049, 0.2088], ["N", "2i", 0.1123, 0.3204, 0.25]], "relaxed_in": "r²SCAN+rVV10", "starting_structure": "a measured one from the Crystallography Open Database"}, "values": {"r²SCAN_gap_without_the_coupling_eV": 3.67, "r²SCAN_gap_with_the_coupling_eV": 3.67, "valence_top_at": "zone-boundary point k = (0.5, 0, 0)", "conduction_bottom_at": "zone-boundary point k = (0.5, 0, 0)", "valence_spin_splitting_meV": 0, "valence_spin_splitting_coefficient_α_eV_Å": 0, "conduction_spin_splitting_meV": 0, "conduction_spin_splitting_coefficient_α_eV_Å": 0}, "ground_state": {"method": "r²SCAN+rVV10", "program": "dft", "energy_above_hull_meV_per_atom": 196, "magnetic_order": "none"}, "notes_on_the_results": {"notes": ["Without the coupling, neither edge is a threefold level that lies clear of the other bands, so no split-off energy is given."]}, "run_times": {"this_property": ["r²SCAN single point, 2 runs (78 atoms): 15 s (18 k-points) and 18 s (72 k-points) on 16 vCPUs.", "r²SCAN single point with band energies, 3 runs (78 atoms, 18 k-points): from 11 s (bands at 24 k-points) to 41 s (bands at 66 k-points) on 16 vCPUs, summing to 72 s.", "r²SCAN+SOC single point with band energies (78 atoms, 18 k-points, with a search for the band edges over many further k-points): 26 s on 16 vCPUs (AMD EPYC).", "Together these used 35 vCPU-minutes."]}}